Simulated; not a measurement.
{"material": "YLuO₃/KTaO₃ on KTaO₃(001)", "family": "junctions of perovskite oxides", "design": {"substrate": "KTaO3", "face": "001", "first": "YLuO3", "second": "KTaO3"}, "junction": "YLuO₃/KTaO₃ on KTaO₃(001)", "structure": "perovskite", "substrate": "KTaO₃", "face": "(001)", "method": {"program": "dft", "version": "0.2.0 for most permittivities and relaxations of superlattices", "settings": "PAW at 520 eV. Each layer is relaxed in r²SCAN as a strained bulk crystal. Its band edges are those of a dielectric-dependent hybrid, which is PBE0 with its share of exact exchange set once to the inverse of the layer's electronic permittivity in r²SCAN. r²SCAN adds the shifts from a finer k-mesh and from spin–orbit coupling. The potentials at the atoms of an r²SCAN superlattice line up the two layers, whose middles are held while the interfaces relax, and the barriers are the mean of its two interfaces'."}, "check_against_measurements": {"summary": "The barrier for holes was compared with five measured junctions (Schafranek et al., 2011; Treske et al., 2015; Baniecki et al., 2017; Kim et al., 2019; Hoffmann et al., 2026), which are too few for a verdict. Two of the five are photoemission values that their authors think 0.3 and 0.4 eV too small, and two more junctions were left out since laboratories disagree. Its mean error was 0.58 eV in a value, more than the measured values' mean size of 0.34 eV, and 0.43 eV in a change between two junctions, which beats predicting no change (0.73 eV) only through one of the five. Two barriers calculated as 1.1 eV were measured as 0.16 and 0.30 eV, and one calculated as −0.54 eV as 0.15 eV. HSE06, which hadn't been chosen beforehand, did better on the same five, with 0.37 eV in a value and 0.16 eV in a change. The barrier for electrons did worse than predicting no change, with a mean error of 1.2 eV on six junctions, whose values were derived from valence offsets and gaps, or from tunnelling fits that their authors call underestimates (Kim et al., 2017 and 2019; Cho et al., 2021). Alloys and the gaps are unchecked.", "properties": {"barrier for holes": {"bar": "missed, with too few cases, an error in a change of 0.43 eV, against a bar of 0.35 and 0.73 for predicting no change, and an error in a value of 0.58 eV, against a bar of 0.17", "least_change_taken_as_resolved": "0.75 eV"}}, "failed": {"barrier for electrons": "an error in a change of 0.83 eV, against a bar of 0.13 and 0.27 for predicting no change"}}, "warnings": "An alloy is one small ordered cell, the interfaces are undoped, and the atoms don't vibrate. Whether a layer could be grown, or would relax its strain, separate or take another structure, is untested. Each bulk layer keeps a centre of inversion, so a ferroelectric is calculated unpolarised. The superlattice's free planes can polarise. In five junctions with a titanate, barring their moves in the plane changed the r²SCAN line-up by up to 0.05 eV. Relaxed in the DFT code's r²SCAN, eleven alloys' lattice constants lay from 0.1% below to 0.8% above the interpolated ones, so an alloy's strains can be out by that much. Two B cations in equal amounts are in rock-salt order, whose gap may be far from a random alloy's. The layers share an AO plane at one interface and a BO₂ plane at the other, and the barriers are the mean of the two. Those planes leave no charge even where the cations' valences differ, so any electron gas is left out.", "definitions": "The barrier for electrons is the second layer's conduction edge less the first's, and that for holes is the first's valence edge less the second's. Of the four methods, the last is the result, and the only one that the check against measurements speaks of. The substrate only sets the lattice in the plane. Strain is positive under tension, against a lattice that in an alloy is interpolated linearly between calculated ones.", "barriers_from_the_first_layer_into_the_second_eV": {"r²SCAN": {"electrons": -2.788, "holes": 0.754}, "HSE06": {"electrons": -2.722, "holes": 0.406}, "dielectric-dependent hybrid": {"electrons": -2.81, "holes": 0.188}, "that hybrid with spin–orbit coupling": {"electrons": -2.956, "holes": 0.386}}, "calculated_alignment": "staggered (type II)", "layers": [{"material": "YLuO₃", "is_an_ordered_model_of_an_alloy": false, "strains_along_the_cell_vectors_in_the_plane_percent": [-1.93, -1.93], "principal_strains_in_the_plane_percent": [-1.93, -1.93], "strain_along_the_growth_percent": 3.09, "mean_bonds_A": {"Lu–O": 2.201}, "warning": "The spin–orbit shift of a valence edge with Lu 4f in it is r²SCAN's, and is too large. In LaLuO₃ the DFT code gives 0.21 eV in r²SCAN, and 0.04 eV in the hybrid itself.", "mean_B_O_B_angles_degrees": {"in the plane": 135.5, "across the plane": 132.5}, "electronic_permittivity_r2scan": 4.13, "share_of_exact_exchange": 0.242, "orbitals_of_the_edges_r2scan": {"valence": {"O 2p": 0.689, "Lu 5p": 0.01, "Lu 4f": 0.299}, "conduction": {"O 2s": 0.191, "O 2p": 0.056, "Lu 5s": 0.011, "Lu 6s": 0.156, "Lu 5d": 0.072, "Y 4s": 0.01, "Y 5s": 0.306, "Y 4d": 0.199}}, "gap_eV": {"r²SCAN": 4.66, "HSE06": 5.895, "dielectric-dependent hybrid": 6.544, "that hybrid with spin–orbit coupling": 6.344}, "structure_before_relaxing_A": {"symbols": ["O", "O", "O", "O", "O", "O", "O", "O", "O", "O", "O", "O", "Lu", "Lu", "Lu", "Lu", "Y", "Y", "Y", "Y"], "cell": [[5.643, 0.0, 0.0], [0.0, 5.643, 0.0], [0.0, 0.0, 8.23266]], "positions": [[1.269675, 1.551825, -0.205826], [4.091175, 1.269675, 0.205826], [1.551825, 4.373325, -0.205826], [4.373325, 4.091175, 0.205826], [0.282137, 0.0, 2.058165], [2.539363, 2.8215, 2.058165], [1.269675, 1.551825, 4.322156], [4.091175, 1.269675, 3.910504], [1.551825, 4.373325, 4.322156], [4.373325, 4.091175, 3.910504], [-0.282137, 0.0, 6.174495], [3.103637, 2.8215, 6.174495], [0.0, 0.0, 0.0], [2.8215, 2.8215, 0.0], [0.0, 0.0, 4.11633], [2.8215, 2.8215, 4.11633], [2.8215, 0.0, 2.058165], [0.0, 2.8215, 2.058165], [2.8215, 0.0, 6.174495], [0.0, 2.8215, 6.174495]]}, "structure_after_relaxing_A": {"symbols": ["O", "O", "O", "O", "O", "O", "O", "O", "O", "O", "O", "O", "Lu", "Lu", "Lu", "Lu", "Y", "Y", "Y", "Y"], "cell": [[5.643, 0.0, 0.0], [0.0, 5.643, 0.0], [0.0, 0.0, 8.388643]], "positions": [[1.095072, 1.726242, 7.70552], [3.916572, 1.095258, 0.683124], [1.726428, 4.547742, 7.70552], [4.547928, 3.916758, 0.683124], [0.825901, 0.409324, 2.097161], [1.995599, 3.230824, 2.097161], [1.095072, 1.726242, 4.877446], [3.916572, 1.095258, 3.511198], [1.726428, 4.547742, 4.877446], [4.547928, 3.916758, 3.511198], [4.817099, -0.409324, 6.291483], [3.647401, 2.412176, 6.291483], [-0.0, 0.0, 0.0], [2.8215, 2.8215, 0.0], [0.0, 0.0, 4.194322], [2.8215, 2.8215, 4.194322], [2.958009, -0.304201, 2.097161], [-0.136509, 2.517299, 2.097161], [2.684991, 0.304201, 6.291483], [0.136509, 3.125701, 6.291483]]}}, {"material": "KTaO₃", "is_an_ordered_model_of_an_alloy": false, "strains_along_the_cell_vectors_in_the_plane_percent": [0.0, 0.0], "principal_strains_in_the_plane_percent": [0.0, 0.0], "strain_along_the_growth_percent": -0.0, "mean_bonds_A": {"Ta–O": 1.995}, "mean_B_O_B_angles_degrees": {"in the plane": 180.0, "across the plane": 180.0}, "electronic_permittivity_r2scan": 4.91, "share_of_exact_exchange": 0.204, "orbitals_of_the_edges_r2scan": {"valence": {"O 2p": 1.0}, "conduction": {"Ta 5d": 1.0}}, "gap_eV": {"r²SCAN": 2.626, "HSE06": 3.579, "dielectric-dependent hybrid": 3.922, "that hybrid with spin–orbit coupling": 3.775}, "structure_before_relaxing_A": {"symbols": ["O", "O", "O", "O", "O", "O", "O", "O", "O", "O", "O", "O", "Ta", "Ta", "Ta", "Ta", "K", "K", "K", "K"], "cell": [[5.643, 0.0, 0.0], [0.0, 5.643, 0.0], [0.0, 0.0, 7.98]], "positions": [[1.269675, 1.551825, -0.19951], [4.091175, 1.269675, 0.19951], [1.551825, 4.373325, -0.19951], [4.373325, 4.091175, 0.19951], [0.282136, 0.0, 1.995], [2.539364, 2.8215, 1.995], [1.269675, 1.551825, 4.18951], [4.091175, 1.269675, 3.79049], [1.551825, 4.373325, 4.18951], [4.373325, 4.091175, 3.79049], [-0.282136, 0.0, 5.985], [3.103636, 2.8215, 5.985], [0.0, 0.0, 0.0], [2.8215, 2.8215, 0.0], [0.0, 0.0, 3.99], [2.8215, 2.8215, 3.99], [2.8215, 0.0, 1.995], [0.0, 2.8215, 1.995], [2.8215, 0.0, 5.985], [0.0, 2.8215, 5.985]]}, "structure_after_relaxing_A": {"symbols": ["O", "O", "O", "O", "O", "O", "O", "O", "O", "O", "O", "O", "Ta", "Ta", "Ta", "Ta", "K", "K", "K", "K"], "cell": [[5.643, 0.0, 0.0], [0.0, 5.643, 0.0], [0.0, 0.0, 7.979833]], "positions": [[1.410542, 1.410984, 7.979311], [4.232042, 1.410516, 0.000522], [1.410958, 4.232484, 7.979311], [4.232458, 4.232016, 0.000522], [0.000791, -5.2e-05, 1.994958], [2.820709, 2.821448, 1.994958], [1.410542, 1.410984, 3.990439], [4.232042, 1.410516, 3.989395], [1.410958, 4.232484, 3.990439], [4.232458, 4.232016, 3.989395], [5.642209, 5.2e-05, 5.984875], [2.822291, 2.821552, 5.984875], [0.0, -0.0, 0.0], [2.8215, 2.8215, 0.0], [0.0, -0.0, 3.989917], [2.8215, 2.8215, 3.989917], [2.821659, -0.000217, 1.994958], [-0.000159, 2.821283, 1.994958], [2.821341, 0.000217, 5.984875], [0.000159, 2.821717, 5.984875]]}}], "superlattice": {"thicknesses_A": {"KTaO₃": 21.9, "YLuO₃": 27.3}, "atoms_held": [1, 3, 6, 8, 11, 14, 17, 20, 23, 26, 29, 31, 34, 36, 39, 42, 45, 48, 51, 53, 56, 59, 63, 66, 70, 73, 76, 79, 82, 85, 89, 92, 95, 98, 102, 105, 108, 111, 115, 118], "structure_before_relaxing_A": {"symbols": ["O", "O", "O", "O", "O", "O", "O", "O", "O", "O", "O", "O", "O", "O", "O", "O", "O", "O", "O", "O", "O", "O", "O", "O", "O", "O", "O", "O", "O", "O", "O", "O", "O", "Ta", "Ta", "Ta", "Ta", "Ta", "Ta", "Ta", "Ta", "Ta", "Ta", "Ta", "K", "K", "K", "K", "K", "K", "K", "K", "K", "K", "K", "O", "O", "O", "O", "O", "O", "O", "O", "O", "O", "O", "O", "O", "O", "O", "O", "O", "O", "O", "O", "O", "O", "O", "O", "O", "O", "O", "O", "O", "O", "O", "O", "O", "O", "O", "O", "O", "O", "O", "Lu", "Lu", "Lu", "Lu", "Lu", "Lu", "Lu", "Lu", "Lu", "Lu", "Lu", "Lu", "Lu", "Y", "Y", "Y", "Y", "Y", "Y", "Y", "Y", "Y", "Y", "Y", "Y", "Y"], "cell": [[5.643, 0.0, 0.0], [0.0, 5.643, 0.0], [0.0, 0.0, 49.20763]], "positions": [[1.410542, 1.410984, 49.207108], [1.410542, 1.410984, 7.979311], [1.410542, 1.410984, 15.959144], [4.232042, 1.410516, 7.980355], [4.232042, 1.410516, 15.960188], [1.410958, 4.232484, 49.207108], [1.410958, 4.232484, 7.979311], [1.410958, 4.232484, 15.959144], [4.232458, 4.232016, 7.980355], [4.232458, 4.232016, 15.960188], [0.000791, 5.642948, 1.994958], [0.000791, 5.642948, 9.974791], [0.000791, 5.642948, 17.954624], [2.820709, 2.821448, 1.994958], [2.820709, 2.821448, 9.974791], [2.820709, 2.821448, 17.954624], [1.410542, 1.410984, 3.990439], [1.410542, 1.410984, 11.970272], [1.410542, 1.410984, 19.950105], [4.232042, 1.410516, 3.989395], [4.232042, 1.410516, 11.969228], [4.232042, 1.410516, 19.949061], [1.410958, 4.232484, 3.990439], [1.410958, 4.232484, 11.970272], [1.410958, 4.232484, 19.950105], [4.232458, 4.232016, 3.989395], [4.232458, 4.232016, 11.969228], [4.232458, 4.232016, 19.949061], [5.642209, 5.2e-05, 5.984875], [5.642209, 5.2e-05, 13.964708], [2.822291, 2.821552, 5.984875], [2.822291, 2.821552, 13.964708], [2.822291, 2.821552, 21.944541], [-0.0, -0.0, -0.0], [-0.0, -0.0, 7.979833], [-0.0, -0.0, 15.959666], [2.8215, 2.8215, 7.979833], [2.8215, 2.8215, 15.959666], [-0.0, -0.0, 3.989917], [-0.0, -0.0, 11.96975], [-0.0, -0.0, 19.949583], [2.8215, 2.8215, 3.989917], [2.8215, 2.8215, 11.96975], [2.8215, 2.8215, 19.949583], [2.821659, 5.642783, 1.994958], [2.821659, 5.642783, 9.974791], [2.821659, 5.642783, 17.954624], [5.642841, 2.821283, 1.994958], [5.642841, 2.821283, 9.974791], [5.642841, 2.821283, 17.954624], [2.821341, 0.000217, 5.984875], [2.821341, 0.000217, 13.964708], [0.000159, 2.821717, 5.984875], [0.000159, 2.821717, 13.964708], [0.000159, 2.821717, 21.944541], [1.095072, 1.726242, 23.358578], [1.095072, 1.726242, 31.747221], [1.095072, 1.726242, 40.135864], [3.916572, 1.095258, 24.724825], [3.916572, 1.095258, 33.113468], [3.916572, 1.095258, 41.502111], [3.916572, 1.095258, 0.683124], [1.726428, 4.547742, 23.358578], [1.726428, 4.547742, 31.747221], [1.726428, 4.547742, 40.135864], [4.547928, 3.916758, 24.724825], [4.547928, 3.916758, 33.113468], [4.547928, 3.916758, 41.502111], [4.547928, 3.916758, 0.683124], [0.825901, 0.409324, 26.138862], [0.825901, 0.409324, 34.527505], [0.825901, 0.409324, 42.916148], [1.995599, 3.230824, 26.138862], [1.995599, 3.230824, 34.527505], [1.995599, 3.230824, 42.916148], [1.095072, 1.726242, 28.919147], [1.095072, 1.726242, 37.30779], [1.095072, 1.726242, 45.696433], [3.916572, 1.095258, 27.552899], [3.916572, 1.095258, 35.941542], [3.916572, 1.095258, 44.330185], [1.726428, 4.547742, 28.919147], [1.726428, 4.547742, 37.30779], [1.726428, 4.547742, 45.696433], [4.547928, 3.916758, 27.552899], [4.547928, 3.916758, 35.941542], [4.547928, 3.916758, 44.330185], [4.817099, 5.233676, 21.944541], [4.817099, 5.233676, 30.333184], [4.817099, 5.233676, 38.721827], [4.817099, 5.233676, 47.11047], [3.647401, 2.412176, 30.333184], [3.647401, 2.412176, 38.721827], [3.647401, 2.412176, 47.11047], [-0.0, -0.0, 24.041701], [-0.0, -0.0, 32.430344], [-0.0, -0.0, 40.818987], [2.8215, 2.8215, 24.041701], [2.8215, 2.8215, 32.430344], [2.8215, 2.8215, 40.818987], [2.8215, 2.8215, -0.0], [-0.0, -0.0, 28.236023], [-0.0, -0.0, 36.624666], [-0.0, -0.0, 45.013309], [2.8215, 2.8215, 28.236023], [2.8215, 2.8215, 36.624666], [2.8215, 2.8215, 45.013309], [2.958009, 5.338799, 26.138862], [2.958009, 5.338799, 34.527505], [2.958009, 5.338799, 42.916148], [5.506491, 2.517299, 26.138862], [5.506491, 2.517299, 34.527505], [5.506491, 2.517299, 42.916148], [2.684991, 0.304201, 21.944541], [2.684991, 0.304201, 30.333184], [2.684991, 0.304201, 38.721827], [2.684991, 0.304201, 47.11047], [0.136509, 3.125701, 30.333184], [0.136509, 3.125701, 38.721827], [0.136509, 3.125701, 47.11047]]}, "structure_after_relaxing_A": {"symbols": ["O", "O", "O", "O", "O", "O", "O", "O", "O", "O", "O", "O", "O", "O", "O", "O", "O", "O", "O", "O", "O", "O", "O", "O", "O", "O", "O", "O", "O", "O", "O", "O", "O", "Ta", "Ta", "Ta", "Ta", "Ta", "Ta", "Ta", "Ta", "Ta", "Ta", "Ta", "K", "K", "K", "K", "K", "K", "K", "K", "K", "K", "K", "O", "O", "O", "O", "O", "O", "O", "O", "O", "O", "O", "O", "O", "O", "O", "O", "O", "O", "O", "O", "O", "O", "O", "O", "O", "O", "O", "O", "O", "O", "O", "O", "O", "O", "O", "O", "O", "O", "O", "Lu", "Lu", "Lu", "Lu", "Lu", "Lu", "Lu", "Lu", "Lu", "Lu", "Lu", "Lu", "Lu", "Y", "Y", "Y", "Y", "Y", "Y", "Y", "Y", "Y", "Y", "Y", "Y", "Y"], "cell": [[5.643, 0.0, 0.0], [0.0, 5.643, 0.0], [0.0, 0.0, 49.20763]], "positions": [[1.05975, 1.516729, 48.617778], [1.410542, 1.410984, 7.979311], [1.40169, 1.413939, 15.930372], [4.232042, 1.410516, 7.980355], [4.224239, 1.417632, 15.995034], [1.565478, 4.507691, 48.567073], [1.410958, 4.232484, 7.979311], [1.399404, 4.235125, 15.922167], [4.232458, 4.232016, 7.980355], [4.220465, 4.237904, 15.985996], [0.107178, 5.642878, 1.89489], [0.000791, 5.642948, 9.974791], [0.091619, 5.634521, 17.957172], [2.74193, 2.811351, 2.073143], [2.820709, 2.821448, 9.974791], [2.688182, 2.845398, 17.951991], [1.413091, 1.373357, 4.028431], [1.410542, 1.410984, 11.970272], [1.379206, 1.43861, 20.151724], [4.245339, 1.380391, 3.97048], [4.232042, 1.410516, 11.969228], [4.153711, 1.359746, 19.737294], [1.399079, 4.214938, 4.026407], [1.410958, 4.232484, 11.970272], [1.561547, 4.412763, 20.245825], [4.245987, 4.220594, 3.96834], [4.232458, 4.232016, 11.969228], [4.314114, 4.17704, 19.774952], [5.630156, -0.010867, 5.975941], [5.642209, 5.2e-05, 13.964708], [2.834486, 2.814339, 6.006365], [2.822291, 2.821552, 13.964708], [3.187605, 2.634152, 21.797987], [-0.120424, -0.036426, -0.063137], [0.0, 0.0, 7.979833], [0.000784, 0.007493, 15.962911], [2.8215, 2.8215, 7.979833], [2.806549, 2.832663, 15.956632], [0.015412, -0.034033, 4.009594], [0.0, 0.0, 11.96975], [-0.085525, 0.108108, 19.972017], [2.827714, 2.786843, 3.97256], [2.8215, 2.8215, 11.96975], [2.846436, 2.955959, 19.959978], [2.798956, 5.592781, 2.079689], [2.821659, 5.642783, 9.974791], [2.792643, 5.67263, 17.906456], [5.663136, 2.754217, 2.077416], [5.642841, 2.821283, 9.974791], [5.635737, 2.832984, 17.907569], [2.826814, -0.012847, 5.99441], [2.821341, 0.000217, 13.964708], [0.00123, 2.807999, 5.993714], [0.000159, 2.821717, 13.964708], [0.03572, 3.002172, 21.976095], [1.400131, 1.52444, 23.358099], [1.095072, 1.726242, 31.747221], [1.096137, 1.729566, 40.131793], [4.142473, 1.163214, 24.666448], [3.916572, 1.095258, 33.113468], [3.93357, 1.123504, 41.507743], [3.880434, 0.895092, -0.009766], [2.063066, 4.676359, 23.519327], [1.726428, 4.547742, 31.747221], [1.714314, 4.547167, 40.123417], [4.632338, 3.928353, 24.728896], [4.547928, 3.916758, 33.113468], [4.51732, 3.953901, 41.525454], [4.732199, 3.839358, 0.006116], [0.919484, 0.403425, 26.155817], [0.825901, 0.409324, 34.527505], [0.860118, 0.439548, 42.908172], [2.028392, 3.23476, 26.130786], [1.995599, 3.230824, 34.527505], [1.967048, 3.25516, 42.900593], [1.12645, 1.713173, 28.919678], [1.095072, 1.726242, 37.30779], [1.093387, 1.734125, 45.759246], [3.974721, 1.122495, 27.484749], [3.916572, 1.095258, 35.941542], [3.963522, 1.127862, 44.309314], [1.714295, 4.51249, 28.956535], [1.726428, 4.547742, 37.30779], [1.787298, 4.589033, 45.686764], [4.549991, 3.940293, 27.530255], [4.547928, 3.916758, 35.941542], [4.546561, 3.933867, 44.355405], [5.078674, 5.65268, 21.857446], [4.820324, 5.23334, 30.327635], [4.817099, 5.233676, 38.721827], [4.947674, 5.329392, 47.085034], [3.660119, 2.406032, 30.326144], [3.647401, 2.412176, 38.721827], [3.556276, 2.471513, 47.022256], [0.190389, -0.054661, 24.089128], [0.0, 0.0, 32.430344], [0.00591, 0.008784, 40.816044], [2.837853, 2.815546, 24.115586], [2.8215, 2.8215, 32.430344], [2.810268, 2.830945, 40.81744], [2.858842, 2.840825, -0.076172], [0.034195, -0.005224, 28.224213], [0.0, 0.0, 36.624666], [0.061102, 0.009371, 44.977501], [2.842157, 2.826342, 28.224278], [2.8215, 2.8215, 36.624666], [2.774162, 2.821492, 44.973097], [3.066497, 5.349134, 26.024777], [2.958009, 5.338799, 34.527505], [2.991127, 5.347808, 42.925415], [5.52187, 2.499075, 26.150263], [5.506491, 2.517299, 34.527505], [5.471867, 2.526849, 42.914454], [2.717666, 0.35928, 21.969082], [2.688948, 0.299816, 30.334435], [2.684991, 0.304201, 38.721827], [2.713139, 0.318234, 47.150209], [0.154056, 3.127039, 30.325028], [0.136509, 3.125701, 38.721827], [0.042256, 3.115939, 47.152923]]}}, "run_times": ["r²SCAN relaxation of a strained layer in the DFT code, 4 runs (20 atoms): 20 to 149 s each on 16 vCPUs (AMD EPYC, Intel Xeon).", "r²SCAN bands and permittivity of a strained layer in the DFT code, 2 runs (20 atoms): 50 to 70 s each on 16 vCPUs (AMD EPYC).", "r²SCAN, HSE06, dielectric-dependent hybrid and spin–orbit levels of a strained layer in the DFT code, 2 runs (20 atoms): 105 to 336 s each on 16 vCPUs (AMD EPYC, Intel Xeon).", "r²SCAN relaxation of the superlattice (120 atoms): 364 s on 16 vCPUs (AMD EPYC)."]}